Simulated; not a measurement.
{"formula": "Cs3CeHo2Te6", "space_group": "C2/m", "property": "band gap", "method": {"name": "HSE06, without phonons or spin–orbit coupling", "program": "our DFT code", "known_error": "We have no test on such magnets, and in our tests on 44 magnetic insulators of 3d metals HSE06 missed the measured gap by 0.7 eV on average."}, "notes": ["Whether the gap is direct is judged in the zone of the magnetic cell, which is twice as large as the crystal's primitive cell and folds its bands.", "Spin–orbit coupling, which is left out, may narrow this gap.", "In our tests on 257 tellurides, it took 0.2 eV off the gap in the median, and up to 0.6.", "Real 4f levels can lie within the gap, and absorb light below it.", "HSE06 with spin–orbit coupling isn't set up here for magnets.", "The remaining notes are on the crystal's structure and ground state.", "Ho is calculated as trivalent, with its 4f electrons held in the core, so their moment and levels are left out. Its PAW file is pslibrary's, regenerated with an added f projector that was set by agreement with VASP.", "r²SCAN leaves the 4f electron of trivalent Ce at the Fermi level, which can make an insulator a metal. A partly filled 4f shell has several states in r²SCAN, and a calculation can end in one that is up to 0.1 eV per atom above the lowest.", "r²SCAN+rVV10 can choose the wrong magnetic order, or give one to a crystal that really has none."], "structure": {"cell": {"a": 7.871, "b": 13.634, "c": 9.232, "beta": 106.52}, "sites": [["Cs", "2a", 0, 0, 0], ["Cs", "4g", 0, 0.3371, 0], ["Ce", "2d", 0, 0.5, 0.5], ["Ho", "4h", 0, 0.1671, 0.5], ["Te", "4i", 0.2196, 0, 0.6911], ["Te", "8j", 0.2364, 0.328, 0.6929]], "relaxed_in": "r²SCAN+rVV10", "starting_structure": "a calculated one from the Alexandria database"}, "values": {"band_gap_eV": 2.01, "gap_type": "indirect", "least_direct_gap_eV": 2.12, "band_gap_with_spin_orbit_eV": null}, "ground_state": {"method": "r²SCAN+rVV10", "program": "our DFT code", "energy_above_hull_meV_per_atom": 4, "band_gap_eV": 1.0, "magnetic_order_without_the_4f_moments_of_Ho": "antiferromagnetic"}, "run_times": {"this_property": ["Our DFT code, HSE06 single point with band energies (24 atoms, 6 k-points, bands at 6 k-points, spin-polarised): 22 min on 32 vCPUs (Intel Xeon)."]}}